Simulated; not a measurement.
{"fragment": "C2H2", "formula": "C2H2", "face": "CsCl-type RuSi(110)", "about": "Part of a network of reactions for the thermal atomic layer deposition of RuSi on itself. The slab was cut from the crystal at rev-vdW-DF2's lattice (a = 2.931 Å), and is 6.3 Å thick, with its lowest 50% of atoms held and Ru and Si outermost. In rev-vdW-DF2 it had the lowest surface energy of 8 endings of 5 low-index faces that aren't polar, each in its smallest cell, at chemical potentials midway between those of the film's equilibria with its two neighbouring solids. In rev-vdW-DF2's tests of this slab with Cl, CO and an adatom, a finer k-mesh than the energies' moved an energy of adsorption by up to 0.03 eV (1.5%), a wider cell (where the site was the same) by 0.02 eV (1.1%), and more held layers by 0.04 eV (2.2%), where the percentages are of those energies' mean size. The film is taken to be this form of the crystal, though it may grow in another, or be amorphous.", "method": "Plane-wave PAW DFT. rev-vdW-DF2 made the structures and vibrations, from starts that learned potentials proposed, and r²SCAN+rVV10, optB88-vdW and RPBE are single points on those structures. optB88-vdW is close kin to rev-vdW-DF2, so their agreement shows little, and RPBE has no dispersion, so it binds large fragments too weakly. A star marks what is adsorbed. Each fragment is alone in its cell on a clean face, where a film that grows is crowded and rough. Energies are electronic, with no zero-point energy unless they say so. The slab is Ru32Si32, with its lowest 32 atoms held, in a cell of 0.97 nm² by 22.5 Å, with a dipole correction. Its k-mesh is 2×2 shifted for structures and 3×3 for energies, which are extrapolated from a Gaussian smearing of 0.2 eV. Each energy had a search for lower electronic states. rev-vdW-DF2's also tested for a magnet, and the other methods have spin only where it found one. Free molecules and solids were relaxed in rev-vdW-DF2 too, in cells and meshes of their own, and each method has one cutoff for them and the slab. Atoms count as bonded within 1.22 times the sum of their covalent radii plus 0.1 Å, and hollows of different stacking aren't told apart. Wavenumbers are with the slab held still, so by the reduced mass the stretch of a bond to one of its atoms is too low, by up to about half where that atom is much the lighter.", "search": "The learned potential PET-MAD relaxed 40 starts, which were made by docking it at random sites. It then tried 16 changes to the lowest. Another learned potential relaxed 96 more starts. DFT relaxed 4 of the proposed structures.", "known_errors": ["Against 9 binding energies of H, O and small molecules on Ru, Rh and Ir, derived from measurements, the mean absolute error was 0.33 eV (29% of the mean size) in rev-vdW-DF2, 0.49 (43%) in r²SCAN+rVV10, 0.33 (29%) in optB88-vdW and 0.29 (25%) in RPBE. In rev-vdW-DF2, all of them were too strong. RPBE's error is mostly that of NH₃ and two alkanes, which it binds too weakly or not at all. In rev-vdW-DF2, 7 differences between them of over 0.2 eV (0.61 on average) were 25% off, and 100% had the right sign. So rev-vdW-DF2 missed our pass mark (0.2 eV and 25%, with differences under 50% off and 85% right in sign). Trends between faces are barely tested. No measured case had a halogen, a precursor or a large ligand, or was on Mo or a compound.", "A random 75 early fragments were searched again, about three times as hard and from another seed. In rev-vdW-DF2 that found a state over 0.1 eV lower (3% of a mean formation energy) in 6 of them, by at most 0.8 eV. The larger ones among them had had about 50 to 65 starts on PET-MAD, where later ones have 112."], "adsorption_energy_eV": {"reaction": "C2H2(g) → C2H2*", "rev-vdW-DF2": -1.87, "r²SCAN+rVV10": -2.08, "optB88-vdW": -1.77, "RPBE": -1.11, "range": "0.97 eV, 57% of their mean size (0.31 eV without RPBE)", "signs": "agree"}, "formation_energy_eV": {"reaction": "2 CH4(g) → C2H2* + 3 H2(g)", "rev-vdW-DF2": 2.63, "r²SCAN+rVV10": 2.83, "optB88-vdW": 2.66, "RPBE": 3.42, "range": "0.79 eV, 27% of their mean size (0.20 eV without RPBE)", "signs": "agree"}, "desorption": {"about": "Whole, by detailed balance with an ideal gas, assuming that every collision sticks with no barrier, on 15 sites a nm². It may react sooner. The adsorbate's atoms vibrate harmonically on a rigid slab, with imaginary modes and those under 50 cm⁻¹ raised to that, which understates the entropy of what is loosely bound.", "°C": [200, 300, 400], "rev-vdW-DF2_zero_point_change_on_adsorbing_eV": 0.11, "free_energy_of_adsorption_at_10_Pa_eV": {"rev-vdW-DF2": [-0.57, -0.31, -0.04], "r²SCAN+rVV10": [-0.78, -0.52, -0.26], "optB88-vdW": [-0.47, -0.21, 0.05], "RPBE": [0.19, 0.45, 0.71]}, "log10_rate_constant_per_s": {"rev-vdW-DF2": [-1.9, 1.5, 3.8], "r²SCAN+rVV10": [-4.1, -0.4, 2.2], "optB88-vdW": [-0.8, 2.3, 4.5], "RPBE": [6.2, 8.1, 9.5], "range": [10.3, 8.5, 7.3], "range_without_RPBE": [3.3, 2.7, 2.3]}}, "in_rev-vdW-DF2": {"bonded": "C to 1 Ru and 1 Si (×2)", "bonds_to_the_slab_Å": {"C1–Si(s)": [1.89], "C1–Ru(s)": [2.23], "C3–Si(s)": [1.89], "C3–Ru(s)": [2.23]}, "own_bonds_Å": {"C1–H2": 1.09, "C1–C3": 1.41, "C3–H4": 1.09}, "bader_charge_e": -1.45, "bader_charges_e": {"C1": -0.78, "H2": 0.05, "C3": -0.78, "H4": 0.05}, "work_function_eV": {"clean": 5.14, "with_it": 4.77}, "d_band_centre_of_the_bonded_atoms_when_clean_eV": -1.33, "largest_move_of_a_slab_atom_Å": 0.2, "wavenumbers_cm-1": "285 292 407 505 607 735 850 1003 1185 1226 3026 3042", "poses_and_their_eV_above_it_on_the_structures_mesh": [["C to 1 Ru and 1 Si (×2)", 0.0], ["C to 1 Ru and 1 Si; C to 2 Ru", 0.02], ["C to 2 Ru and 1 Si (×2)", 0.07], ["C to 1 Ru and 1 Si (×2)", 0.41]], "structure_Å": "C1 0.00 0.00 1.47; H2 0.66 0.23 2.31; C3 -0.81 -1.15 1.47; H4 -0.81 -1.85 2.31; Si(s) -0.30 1.20 0.04; Ru(s) 0.77 -1.41 -0.09; Si(s) -2.05 -1.27 0.04"}, "run_times": ["a search for a fragment's poses with the learned potential PET-MAD (68 atoms): 105 s on 16 vCPUs (AMD EPYC).", "relaxations with a learned potential, and not DFT (68 atoms): 11 s on one shared H100.", "rev-vdW-DF2 relaxation of a slab, 5 runs (64 to 68 atoms): 22 to 67 s each on 16 vCPUs (AMD EPYC, Intel Xeon).", "rev-vdW-DF2 single point on a slab, with a search for lower electronic states, 4 runs (64 to 68 atoms): 13 to 172 s each on 16 vCPUs (AMD EPYC).", "r²SCAN+rVV10 single point on a slab, with a search for lower electronic states, 2 runs (64 to 68 atoms): 57 to 86 s each on 16 vCPUs (AMD EPYC).", "optB88-vdW single point on a slab, with a search for lower electronic states, 2 runs (64 to 68 atoms): 22 to 25 s each on 16 vCPUs (AMD EPYC).", "RPBE single point on a slab, with a search for lower electronic states, 2 runs (64 to 68 atoms): 15 to 38 s each on 16 vCPUs (AMD EPYC).", "rev-vdW-DF2 force constants of an adsorbate by finite differences in the DFT code (68 atoms): 241 s on 16 vCPUs (AMD EPYC)."]}